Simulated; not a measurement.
{"formula": "Gd", "space_group": "P6_3/mmc", "property": "surface energy and work function", "of": {"face": "(1 0 -1 0)", "termination": "Gd, with Gd at 1.05 Å beneath it as cut"}, "method": {"name": "r²SCAN on a slab", "program": "dft", "known_error": "In our r²SCAN tests on four faces of Fe and Ni, work functions were 0.25 to 1.0 eV too low, and Fe's mean surface energy matched measurement; other magnets' are untested."}, "notes": ["The slab was started in the crystal's magnetic order, and no other was tried at the face.", "The surface stress is rough: in our test on one face of a metal, it went from 0.8 to 1.9 N/m with the mesh and the thickness.", "The moments are sizes, for each element's outermost atoms, however deep those lie. Each is within a sphere whose radius is about 0.4 of its atom's shortest bond, so a change in that bond at the face changes the value by that alone.", "The cut breaks 27.9 Gd–Gd (3.63 to 3.64 Å) bonds per nm², for the two new faces together.", "The slab is bare and stoichiometric. A learned potential (PET-OMat, with Tb for Gd) chose its cut and starting positions, from which r²SCAN relaxed it. A reconstruction may have been missed, and no other thickness was tried.", "The remaining notes are on the crystal's structure and ground state.", "r²SCAN can choose the wrong magnetic order in a metal."], "values": {"surface_energy_J_per_m2": 1.01, "work_function_eV": 3.21, "tensile_surface_stress_averaged_over_directions_N_per_m": 0.3, "outer_atoms_move_out_from_slab_middle_A": {"Gd": -0.13}, "moment_within_spheres_of_topmost_atoms_μB": {"Gd": 7.73}, "their_moment_within_spheres_in_the_crystal_μB": {"Gd": 7.59}}, "measured": ["The measured work function is 3.1 ± 0.15 eV, at room temperature, by photoelectric yield, on a polycrystalline film (Eastman, Physical Review B, 1970).", "A measured value depends on the face, and on how clean and flat the surface was.", "Measured on Gd (P63/mmc): work function 3.1 eV.", "Measured on Gd (hcp, P63/mmc): work function 3.1 eV."], "structure": {"cell": {"a": 3.639, "c": 5.908}, "sites": [["Gd", "2c", "1/3", "2/3", 0.25]], "relaxed_in": "r²SCAN", "starting_structure": "a measured one from the Crystallography Open Database", "slab": {"atoms": 10, "thickness_A": 15.8, "surface_cell": {"a": 3.64, "b": 5.91, "gamma": 90.0}}}, "ground_state": {"method": "r²SCAN", "program": "dft", "energy_above_hull_meV_per_atom": 0, "magnetic_order": "ferromagnetic"}, "run_times": {"this_property": ["The learned potential PET-OMat, first guess at the structure, which DFT may not use (2 atoms): 11 s on 4 vCPUs (Intel Xeon).", "The learned potential PET-OMat, screening and relaxations of candidate slabs, 3 runs (at most 96 atoms): from 17 s (1 face) to 65 s (12 faces) on 16 vCPUs (AMD EPYC), summing to 1.8 min.", "r²SCAN relaxation in a fixed cell, 3 runs (spin-polarised, cell with vacuum): from 15 s (6 atoms, 100 k-points, 3 steps) to 60 s (12 atoms, 60 k-points, 4 steps) on 16 vCPUs, summing to 1.9 min.", "r²SCAN single point, 2 runs (spin-polarised, cell with vacuum): 47 s (10 atoms, 150 k-points) and 86 s (12 atoms, 120 k-points) on 16 vCPUs (AMD EPYC).", "r²SCAN single point, 4 runs (spin-polarised): from 11 s (2 atoms, 2,475 k-points) to 75 s (2 atoms, 2,880 k-points) on 4 vCPUs (AMD EPYC), summing to 2.8 min.", "Together these used 1.8 vCPU-hours.", "These runs were for 3 cuts of its faces together."]}}